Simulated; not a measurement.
{"formula": "MgNiP4O12", "space_group": "C2/c", "property": "electronic permittivity and Born charges", "method": {"name": "HSE06 perturbation theory, with the ions held, on the structure from r²SCAN+U (U = 2.4 eV on Ni), in its magnetic order", "program": "dft", "known_error": "In our tests of HSE06 on 15 magnetic insulators, beside four in which it gave no value or didn't finish, the electronic permittivity was typically 6% from the measured one, and no crystal's mean error was much over 10%, except in two compounds of Eu, whose values were 20 and 51% too high."}, "notes": ["The indices and the reflectance, at normal incidence, hold well below the gap and above the vibrations, and the polarisability is by Clausius and Mossotti's relation. A single permittivity is a mean over directions, and the single index and the reflectance follow from the mean electronic permittivity. The principal indices are listed lowest first, and the birefringence is their spread.", "Tensors have x along a and y in the plane of a and b, and a Born tensor is that of the atom at its site's listed position, with a row for each direction of the field. An element's sites are numbered in the structure's order.", "The structure's stability wasn't tested in HSE06.", "The remaining notes are on the crystal's structure and ground state.", "In our tests on oxides of divalent Mn or Ni, the gap in r²SCAN with a U was mostly too narrow, by up to 1.8 eV.", "r²SCAN+U can choose the wrong magnetic order, or give one to a crystal that really has none."], "structure": {"cell": {"a": 11.687, "b": 8.248, "c": 9.934, "beta": 118.73}, "sites": [["Mg", "4e", 0, 0.554, 0.25], ["Ni", "4c", 0.25, 0.25, 0], ["P", "8f", 0.0093, 0.2382, 0.4774], ["P", "8f", 0.197, 0.0091, 0.6973], ["O", "8f", 0.0293, 0.3811, 0.4035], ["O", "8f", 0.049, 0.2581, 0.9169], ["O", "8f", 0.0745, 0.1064, 0.1507], ["O", "8f", 0.1458, 0.1469, 0.5682], ["O", "8f", 0.2009, 0.4175, 0.8233], ["O", "8f", 0.2341, 0.076, 0.8499]], "relaxed_in": "r²SCAN+U (U = 2.4 eV on Ni)", "starting_structure": "a calculated one from the Materials Project"}, "values": {"electronic_permittivity": 2.57, "refractive_index": 1.6, "principal_refractive_indices": [1.592, 1.606, 1.61], "birefringence": 0.018, "reflectance_below_the_gap": 0.054, "electronic_polarisability_Å3_per_formula_unit": 17.2, "electronic_permittivity_tensor": [[2.54, 0, 0.01], [0, 2.59, 0], [0.01, 0, 2.57]], "born_charges_e": [{"site": "Mg", "mean": 2.41, "tensor": [[2.37, 0, -0.1], [0, 2.43, 0], [0.06, 0, 2.42]]}, {"site": "Ni", "mean": 2.24, "tensor": [[2.26, 0.07, -0.22], [-0.02, 2.14, 0.01], [-0.28, 0.29, 2.33]]}, {"site": "P1", "mean": 3.56, "tensor": [[3.49, 0.22, 0.1], [-0.34, 3.82, 0.13], [0.34, -0.22, 3.38]]}, {"site": "P2", "mean": 3.6, "tensor": [[3.39, -0.57, 0.43], [-0.01, 3.71, 0.24], [0.24, 0.26, 3.7]]}, {"site": "O1", "mean": -1.47, "tensor": [[-1.21, -0.39, 0.26], [-0.29, -1.84, 0.47], [0.16, 0.47, -1.36]]}, {"site": "O2", "mean": -1.57, "tensor": [[-2.04, -0.06, 0.3], [-0.32, -1.22, 0.32], [0.23, 0.16, -1.43]]}, {"site": "O3", "mean": -1.67, "tensor": [[-1.51, 0.68, -0.52], [0.74, -2.0, 0.81], [-0.55, 0.79, -1.52]]}, {"site": "O4", "mean": -1.67, "tensor": [[-1.4, 0.63, -0.62], [0.49, -1.83, 0.82], [-0.57, 0.85, -1.78]]}, {"site": "O5", "mean": -1.62, "tensor": [[-2.0, -0.6, 0.09], [-0.48, -1.53, 0.38], [0, 0.29, -1.33]]}, {"site": "O6", "mean": -1.49, "tensor": [[-1.02, 0.17, 0.12], [0.2, -1.39, -0.66], [0.26, -0.68, -2.04]]}]}, "ground_state": {"method": "r²SCAN+U", "program": "dft", "energy_above_hull_meV_per_atom": 0, "magnetic_order": "antiferromagnetic"}, "run_times": {"this_property": ["HSE06 single point (36 atoms, 9 k-points, spin-polarised): 38 s on 16 vCPUs (AMD EPYC).", "HSE06 DFPT permittivity and Born charges with their ground state (36 atoms, 9 k-points, further k-points of its own for the field's response, spin-polarised): 5.1 min on 32 vCPUs (AMD EPYC).", "Together these used 2.9 vCPU-hours."]}}